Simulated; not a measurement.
{"property": "hyperfine couplings of a paramagnetic defect, as ESR and ENDOR would see them", "host": "silicon", "formula": "Si", "defect": "B on a site of Si next to an interstitial Mn", "symbol": "B_Si–Mn_i", "charge": 1, "spin_S": "5/2", "method": "Every coupling is calculated by DFT, and not measured, in the plane-wave PAW program VASP 6.6.1 (a patched build), with the tensors as in Szász, Hornos, Marsman and Gali (Phys. Rev. B 88, 075202). Each is under its method's name: the screened hybrid HSE06; DD-PBE0, an unscreened hybrid with a share of 1/ε∞ = 0.089 of exact exchange (with ε∞ from HSE06 in our DFT code); the meta-GGA r²SCAN; or the GGA PBEsol. With less exact exchange a trapped carrier tends to spread further. The cell has 216 sites, on r²SCAN's lattice from our DFT code, with the Γ point alone, a cutoff of 400 eV and the PAW files B, Mn_pv and Si_GW. The starting structure and the spin came from an earlier search over sites, shapes and spins, in r²SCAN and HSE06 in our DFT code. HSE06 relaxed it at that spin, aiming at forces under 0.05 eV/Å. Each method was then made self-consistent at that one structure and spin, from HSE06's orbitals. To show the one k-point's error, which is probably smaller in the hybrids, PBEsol was also run on a 2×2×2 Monkhorst–Pack mesh. The contact term includes VASP's perturbative term for the core's polarisation at B and Mn, which VASP finds with a GGA's potential in every method. It leaves out the frozen core's polarisation at Si. No zero-field splitting is given, since this method can't give one for spins on heavier atoms or on separate anions. The calculation is scalar-relativistic, with no spin–orbit coupling, and so has no g shift and no orbital term. It has no vibrations either. Nuclear spins, moments and abundances are from EasySpin's table, after Stone (IAEA INDC(NDS)-0658 and 0650).", "lab_check": "For transition-metal guests' own nuclei, the method missed its check against 28 measured couplings: HSE06's median error in a coupling's size was 39%, with 8 within 30%. DD-PBE0's was 39%, r²SCAN's 51% and PBEsol's 48%. Even the 16 d³ and d⁵ ions of V to Fe, which have little orbital moment, were all too small in size in HSE06, by 30 to 57%. The 5 d⁷ and d⁸ ions of Co, Ni and Cu, whose orbital term is left out, were all too large, by 15 to 216%. For nuclei other than transition-metal guests' own, the method passed its check against 73 measured couplings of 45 centres: HSE06's median error in a coupling's size was 7%, with 65 within 30%. DD-PBE0's was 7%, r²SCAN's 10% and PBEsol's 19%. HSE06's median error in 16 measured quadrupole couplings' sizes was 8%, and 58 of 71 centres had the point group of their source's model. Signs weren't checked, and many of the measured values were read from abstracts or from others' tables. Another 8 measured centres have no finished calculation.", "known_error": "In tests in HSE06 on a few centres, the largest coupling of the atom with the most spin changed by up to 7% in a cell twice as large (5 centres, in SiC, AlN, Si₃N₄ and HfO₂), by up to 3% with a higher cutoff and finer grids (9 centres), and by under 1% when relaxed further (10). In the first two of those tests, weaker couplings changed by up to 11% and 6%. All of those were at the Γ point. For five more centres in smaller cells of InGaZnO₄, In₂O₃ and ZnO, three of them at a mean-value point, the higher cutoff and finer grids changed none by over 4%. In narrower gaps the spin reaches further, and the errors are larger: for Se⁺ in Si, in PBEsol, 512 sites on a mesh changed the nearest Si's coupling by about 20%, and a weaker one by over a factor of two. Each PAW file was tested on a few small radicals or free ions, against all-electron X2C in PySCF in the same functional, with the coupling's operator by our own code. Each isotope below has VASP's error in a for the worst test with s-like spin, and for the worst with pure p or d spin, whose a comes from polarisation alone, where there was such a test. Those errors are percentages of the all-electron HSE06 value, and a positive one lies on the side away from zero. With p or d spin, much of r²SCAN's and PBEsol's difference from HSE06 in a is this error in the core's treatment, so b and the atoms' spins compare the functionals more fairly. The field gradients weren't tested in that way. Quadrupole couplings of B, Zn, Ga, Ge and In may be somewhat off. Searching 61 defects again, with three times the random moves, found a lower state at 7 of their 183 stable charges (4%).", "definitions": "Couplings are for H = S·A·I, with the state's whole spin S, and include the sign of the isotope's magnetic moment. The isotropic part a is the contact term. The axial part b is half of the dipolar principal value of largest size, so an axial tensor has a + 2b along its axis and a − b across it. At g = 2, 28.0 MHz splits a line by 1 mT. Vzz is the electric field gradient's principal value of largest size, and η is |Vxx − Vyy|/|Vzz|. In the methods other than HSE06, b and Vzz are from the principal values whose axes lie nearest to HSE06's. An atom's spin is the net spin, in electrons, of all the space that is nearer to it than to any other atom, so a vacancy's is shared among its neighbours. The parts by angular momentum are those within its PAW sphere, which misses much of a diffuse orbital and can take in some of a neighbour's. Places are in Å from the defect's middle. They and the axes are in the Cartesian frame of the primitive cell below. A small v is a vacancy.", "notes": ["Spin lies in the d shell of Mn. Except in high-spin d⁵ and octahedral d³, the missing orbital term can change its couplings by up to a factor of three, or even their sign."], "structure_in_HSE06": {"in_words": "One B lies on a 4-fold site of Si, with 4 Si at 2.09 to 2.18 Å and 1 Mn at 2.21 Å. One Mn lies between the sites, with 1 B at 2.21 Å and 9 Si at 2.48 to 2.82 Å. Those two atoms are 2.21 Å apart.", "atoms_as_element_x_y_z_spin": ["B 0.64 -0.64 -0.64 0.05", "Mn -0.64 0.64 0.64 4.12", "Si 1.84 -1.85 -1.84 0.01", "Si -0.58 0.58 -1.96 0.04", "Si 1.96 0.58 0.58 0.04", "Si -0.58 -1.97 0.58 0.04", "Si 0.74 2.10 2.10 0.07", "Si -2.10 2.10 -0.74 0.07", "Si -2.10 -0.74 2.10 0.07", "Si -0.72 0.71 3.45 0.03", "Si -3.45 0.71 0.72 0.03", "Si -0.71 3.45 0.71 0.03"]}, "spin_on_all_atoms_by_element": {"HSE06": {"B": 0.05, "Mn": 4.12, "Si": 0.82}, "DD-PBE0": {"B": 0.08, "Mn": 3.77, "Si": 1.16}, "r²SCAN": {"B": 0.07, "Mn": 3.82, "Si": 1.1}, "PBEsol": {"B": 0.1, "Mn": 3.26, "Si": 1.64}, "PBEsol on the mesh": {"B": 0.1, "Mn": 3.44, "Si": 1.46}}, "isotopes": {"⁵⁵Mn": {"I": "5/2", "γ/2π_MHz/T": 10.529, "Q_barn": 0.33, "natural_abundance_percent": 100.0, "tests_on_radicals": {"with pure d spin": {"all_electron_a_in_HSE06_MHz": -291, "VASP's_error_percent": {"HSE06": -9, "r²SCAN": 13, "PBEsol": 0}}}}, "¹¹B": {"I": "3/2", "γ/2π_MHz/T": 13.663, "Q_barn": 0.04059, "natural_abundance_percent": 80.1, "tests_on_radicals": {"with s-like spin": {"all_electron_a_in_HSE06_MHz": 375, "VASP's_error_percent": {"HSE06": 1, "r²SCAN": 2, "PBEsol": 4}}, "with pure p spin": {"all_electron_a_in_HSE06_MHz": -22.0, "VASP's_error_percent": {"HSE06": 99, "r²SCAN": -81, "PBEsol": 5}}, "VASP's_error_in_b_in_HSE06_percent": 2}}, "²⁹Si": {"I": "1/2", "γ/2π_MHz/T": -8.465, "natural_abundance_percent": 4.6832, "tests_on_radicals": {"with s-like spin": {"all_electron_a_in_HSE06_MHz": -416, "VASP's_error_percent": {"HSE06": 1, "r²SCAN": -5, "PBEsol": 2}}, "with pure p spin": {"all_electron_a_in_HSE06_MHz": -145, "VASP's_error_percent": {"HSE06": 3, "r²SCAN": -15, "PBEsol": 8}}, "VASP's_error_in_b_in_HSE06_percent": -1}}}, "about_the_shells": "No symmetry was imposed on the runs. The approximate point group has those of the crystal's operations that keep the nearby atoms within 0.07 Å (0.2 Å in a flexible network, if its bonds match), and the main spins and their couplings within 15%, in HSE06 or on a mesh if one was run. Spins and tensors are averaged over it, since the supercell and its k-point often have less symmetry than the defect. Where they split like nuclei by more than that, the group found is too low. A shell is the nuclei of one element that lie about as far from the defect's middle and whose principal values match within about 5% of the largest, by symmetry or by chance. Its values are their mean, and its place, neighbours and axis are those of one of them. Only the defect's own atoms, those with the most spin and the most strongly coupled are given, and none that lies nearly as close to the defect's image in the next cell. The values are for one frozen structure, whose spin can be gathered on fewer atoms than ESR finds. A real centre that hops or tunnels between like distortions shows their average, and one on another of the host's sites may differ.", "approximate_point_group": "C3v", "shells": [{"nucleus": "⁵⁵Mn", "count": 1, "role": "the defect's own and the one with the most spin in HSE06", "place_Å": "-0.64 0.64 0.64", "neighbours": "1 B at 2.21 Å and 9 Si at 2.48 to 2.82 Å", "spin_on_each_atom": {"HSE06": 4.124, "DD-PBE0": 3.765, "r²SCAN": 3.823, "PBEsol": 3.263, "PBEsol on the mesh": 3.445}, "spin_in_its_sphere_in_HSE06": {"s": 0.027, "p": 0.032, "d": 3.956}, "isotropic_a_MHz": {"HSE06": -90.6, "DD-PBE0": -76.5, "r²SCAN": -48.7, "PBEsol": -65.9, "PBEsol on the mesh": -67.2}, "core's_part_of_a_in_HSE06_MHz": -203, "axial_b_MHz": {"HSE06": -0.49, "DD-PBE0": -1.15, "r²SCAN": -0.81, "PBEsol": -0.51, "PBEsol on the mesh": -1.15}, "principal_values_in_HSE06_MHz": [-91.6, -90.2, -90.2], "axis_of_b_in_HSE06": "0.58 -0.58 -0.58", "quadrupole_coupling_eQVzz/h_MHz": {"HSE06": -21.4, "DD-PBE0": -20.4, "r²SCAN": -20.5, "PBEsol": -14.0, "PBEsol on the mesh": -17.4}, "η_in_HSE06": 0.0}, {"nucleus": "¹¹B", "count": 1, "role": "the defect's own", "place_Å": "0.64 -0.64 -0.64", "from_the_nearest_atom_with_the_most_spin_Å": 2.21, "neighbours": "4 Si at 2.09 to 2.18 Å and 1 Mn at 2.21 Å", "spin_on_each_atom": {"HSE06": 0.054, "DD-PBE0": 0.079, "r²SCAN": 0.074, "PBEsol": 0.1, "PBEsol on the mesh": 0.095}, "spin_in_its_sphere_in_HSE06": {"s": -0.005, "p": 0.017}, "isotropic_a_MHz": {"HSE06": -5.92, "DD-PBE0": -5.09, "r²SCAN": -3.93, "PBEsol": -3.55, "PBEsol on the mesh": -4.04}, "core's_part_of_a_in_HSE06_MHz": -0.89, "axial_b_MHz": {"HSE06": 0.88, "DD-PBE0": 0.7, "r²SCAN": 0.67, "PBEsol": 0.55, "PBEsol on the mesh": 0.63}, "principal_values_in_HSE06_MHz": [-6.8, -6.8, -4.15], "axis_of_b_in_HSE06": "0.58 -0.58 -0.58", "quadrupole_coupling_eQVzz/h_MHz": {"HSE06": -0.71, "DD-PBE0": -0.7, "r²SCAN": -0.71, "PBEsol": -0.69, "PBEsol on the mesh": -0.69}, "η_in_HSE06": 0.0}, {"nucleus": "²⁹Si", "count": 1, "place_Å": "1.84 -1.85 -1.84", "from_the_nearest_atom_with_the_most_spin_Å": 4.3, "neighbours": "1 B at 2.09 Å and 3 Si at 2.39 Å", "spin_on_each_atom": {"HSE06": 0.013, "DD-PBE0": 0.018, "r²SCAN": 0.014, "PBEsol": 0.023, "PBEsol on the mesh": 0.025}, "spin_in_its_sphere_in_HSE06": {"s": 0.003, "p": 0.001, "d": 0.003}, "isotropic_a_MHz": {"HSE06": -6.28, "DD-PBE0": -6.63, "r²SCAN": -6.59, "PBEsol": -6.39, "PBEsol on the mesh": -7.85}, "axial_b_MHz": {"HSE06": -0.51, "DD-PBE0": -0.65, "r²SCAN": -0.61, "PBEsol": -0.67, "PBEsol on the mesh": -0.65}, "principal_values_in_HSE06_MHz": [-7.31, -5.77, -5.77], "axis_of_b_in_HSE06": "0.58 -0.58 -0.58"}, {"nucleus": "²⁹Si", "count": 3, "place_Å": "-0.71 3.45 0.71", "from_the_nearest_atom_with_the_most_spin_Å": 2.82, "neighbours": "4 Si at 2.36 to 2.42 Å and 1 Mn at 2.82 Å", "spin_on_each_atom": {"HSE06": 0.035, "DD-PBE0": 0.046, "r²SCAN": 0.042, "PBEsol": 0.051, "PBEsol on the mesh": 0.052}, "spin_in_its_sphere_in_HSE06": {"s": 0.003, "p": 0.011, "d": 0.002}, "isotropic_a_MHz": {"HSE06": -5.09, "DD-PBE0": -4.76, "r²SCAN": -5.52, "PBEsol": -4.16, "PBEsol on the mesh": -5.04}, "axial_b_MHz": {"HSE06": -0.86, "DD-PBE0": -1.04, "r²SCAN": -1.04, "PBEsol": -1.07, "PBEsol on the mesh": -1.04}, "principal_values_in_HSE06_MHz": [-6.82, -4.67, -3.79], "axis_of_b_in_HSE06": "0.71 0.00 0.71"}, {"nucleus": "²⁹Si", "count": 3, "place_Å": "-0.58 -1.97 0.58", "from_the_nearest_atom_with_the_most_spin_Å": 2.6, "neighbours": "1 B at 2.18 Å, 3 Si at 2.37 to 2.48 Å and 1 Mn at 2.60 Å", "spin_on_each_atom": {"HSE06": 0.043, "DD-PBE0": 0.057, "r²SCAN": 0.053, "PBEsol": 0.062, "PBEsol on the mesh": 0.063}, "spin_in_its_sphere_in_HSE06": {"s": 0.001, "p": 0.012, "d": 0.002}, "isotropic_a_MHz": {"HSE06": -2.71, "DD-PBE0": -2.29, "r²SCAN": -2.96, "PBEsol": -1.72, "PBEsol on the mesh": -2.64}, "axial_b_MHz": {"HSE06": -1.48, "DD-PBE0": -1.7, "r²SCAN": -1.72, "PBEsol": -1.72, "PBEsol on the mesh": -1.67}, "principal_values_in_HSE06_MHz": [-5.68, -1.36, -1.09], "axis_of_b_in_HSE06": "0.70 0.10 -0.70"}, {"nucleus": "²⁹Si", "count": 3, "place_Å": "0.74 2.10 2.10", "from_the_nearest_atom_with_the_most_spin_Å": 2.48, "neighbours": "4 Si at 2.35 to 2.47 Å and 1 Mn at 2.48 Å", "spin_on_each_atom": {"HSE06": 0.069, "DD-PBE0": 0.092, "r²SCAN": 0.089, "PBEsol": 0.112, "PBEsol on the mesh": 0.11}, "spin_in_its_sphere_in_HSE06": {"s": -0.001, "p": 0.019, "d": 0.005}, "isotropic_a_MHz": {"HSE06": 2.55, "DD-PBE0": 2.47, "r²SCAN": 0.33, "PBEsol": 1.66, "PBEsol on the mesh": 1.02}, "axial_b_MHz": {"HSE06": 1.1, "DD-PBE0": 1.29, "r²SCAN": 1.35, "PBEsol": 1.33, "PBEsol on the mesh": 1.27}, "principal_values_in_HSE06_MHz": [4.75, 2.38, 0.51]}, {"nucleus": "²⁹Si", "count": 3, "place_Å": "-3.48 3.48 -2.05", "from_the_nearest_atom_with_the_most_spin_Å": 4.84, "neighbours": "4 Si at 2.35 to 2.36 Å", "spin_on_each_atom": {"HSE06": 0.021, "DD-PBE0": 0.028, "r²SCAN": 0.027, "PBEsol": 0.033, "PBEsol on the mesh": 0.033}, "spin_in_its_sphere_in_HSE06": {"s": 0.002, "p": 0.007, "d": 0.001}, "isotropic_a_MHz": {"HSE06": -3.21, "DD-PBE0": -3.14, "r²SCAN": -3.97, "PBEsol": -2.55, "PBEsol on the mesh": -3.58}, "axial_b_MHz": {"HSE06": -0.69, "DD-PBE0": -0.88, "r²SCAN": -0.87, "PBEsol": -0.92, "PBEsol on the mesh": -0.9}, "principal_values_in_HSE06_MHz": [-4.6, -2.54, -2.5], "axis_of_b_in_HSE06": "0.59 -0.59 0.56"}, {"nucleus": "²⁹Si", "count": 3, "place_Å": "-4.80 2.08 2.09", "from_the_nearest_atom_with_the_most_spin_Å": 4.64, "neighbours": "4 Si at 2.35 to 2.36 Å", "spin_on_each_atom": {"HSE06": 0.008, "DD-PBE0": 0.011, "r²SCAN": 0.01, "PBEsol": 0.013, "PBEsol on the mesh": 0.014}, "spin_in_its_sphere_in_HSE06": {"s": 0.001, "p": 0.002}, "isotropic_a_MHz": {"HSE06": -1.64, "DD-PBE0": -1.95, "r²SCAN": -2.09, "PBEsol": -2.38, "PBEsol on the mesh": -2.72}, "axial_b_MHz": {"HSE06": -0.29, "DD-PBE0": -0.33, "r²SCAN": -0.3, "PBEsol": -0.34, "PBEsol on the mesh": -0.32}, "principal_values_in_HSE06_MHz": [-2.21, -1.39, -1.31], "axis_of_b_in_HSE06": "0.76 -0.46 -0.46"}], "agreement_between_methods": {"about": "Each is against HSE06. The overlap is 1 − Σ|s − s′|/Σ(|s| + |s′|) over all atoms, and is 1 where their spins are the same. The counts and the mean are over the shells above that have a principal value of 5 MHz or more in HSE06, and the mean is of the changes' sizes, in the principal value whose axis lies nearest to that of HSE06's largest.", "DD-PBE0": {"overlap_of_the_atoms'_spins": 0.93, "shells_with_the_same_sign_of_a": "5 of 5", "same_strongest_shell": true, "mean_change_in_the_largest_principal_value_percent": 8}, "r²SCAN": {"overlap_of_the_atoms'_spins": 0.94, "shells_with_the_same_sign_of_a": "5 of 5", "same_strongest_shell": true, "mean_change_in_the_largest_principal_value_percent": 22}, "PBEsol": {"overlap_of_the_atoms'_spins": 0.83, "shells_with_the_same_sign_of_a": "5 of 5", "same_strongest_shell": true, "mean_change_in_the_largest_principal_value_percent": 18}}, "host_crystal": {"space_group": "Fd-3m", "primitive_cell_Å": ["0.0000 2.7221 -2.7221", "-2.7221 -2.7221 0.0000", "0.0000 2.7221 2.7221"], "supercell_matrix": [[-3, -6, -3], [-3, 0, 3], [-3, 0, -3]], "nearest_image_Å": 16.3}, "run_times": ["a rough start in PBEsol or PBEsol+U, an HSE06 relaxation, and the couplings in HSE06 and then in the three other methods, and in PBEsol on a mesh, in VASP (217 atoms): 7,278 s on 32 vCPUs (AMD EPYC)."]}